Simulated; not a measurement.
{"material": "amorphous SiO₂/largely crystalline HfO₂ with an oxide layer of 50% Tb and 50% Ti", "family": "dipole layers between amorphous silica and largely crystalline hafnia", "design": {"dopant": "Tb", "codopant": "Ti", "share": 50}, "added_cations_1e14_per_cm2": {"Tb": 3.63, "Ti": 3.63}, "method": "Learned potentials made this structure. NEP89 quenched the two films, and PET-MAD relaxed them, and then, with every mass set to 25 u, melted the middle of the stack at 5000 K, held it at 3200 K for 4.5 ps, cooled it to 1400 K in 9 ps and then to 100 K, and relaxed it. r²SCAN in our DFT code at 500 eV (PAW, Γ point, dipole correction) then relaxed it for up to 12 steps, towards 0.12 eV/Å. Atoms tagged 0 stayed where the potentials put them, and those tagged 2 moved as one body. The undoped stacks' and crystalline oxides' values were calculated beforehand in our DFT code, with the same PAW files. A threshold shift is the vacuum step of a blank, which is the same stack with a layer of HfO₂, less this stack's. The learned potential is poor for open 4f shells, so it melted Y in place of Tb, and only the DFT relaxation tells the two apart. There Tb is trivalent, with its 4f electrons held in the core, so their levels are left out of the gap.", "check_against_measurements": "This method missed its check: for six elements, differences between mean shifts were 0.32 V off, where 0.25 was allowed and predicting no change gives 0.44. That supports a large change's direction, and not its size. The other quantities are unchecked. No measured shift was compared for Tb. Measured with Ti alone, in other stacks: about +0.25 V for 1 nm of its oxide (Maeng et al., Applied Physics Letters 96, 082905, 2010).", "limits": "There is no silicon channel, gate metal or fixed charge, and the layer was put at the interface by hand. The potentials have no explicit long-range electrostatics. PET-MAD's energies favour large dipoles more than r²SCAN's do, so it probably exaggerates differences between layers. The slab's free faces can set its gap. The melt's height is fixed by an assumed volume for each oxide, which the added thickness mostly repeats.", "note": "This is one small glass. Its step scatters from glass to glass by 0.6 to 1.2 V, depending on the layer, so only the mean of many is a prediction. A state's shares are as our DFT code divides it among the atoms, and another division would give other shares.", "caution": "Some of these results are doubtful; see the notes after them.", "zero_of_the_shifts": "The blank only adds HfO₂ to HfO₂, which should shift nothing, yet its vacuum step lies 0.26 ± 0.05 V from that of the stack with no layer, for an unknown cause. So the zero of these shifts is unsure by about that much, and those from the blank were mostly more negative than the measured ones. This layer's mean shift is negative from the blank and positive from the stack with no layer, so the calculation doesn't show which way it moves a threshold.", "threshold_shift_of_all_cells_V": {"mean": -0.234, "standard_error": 0.068, "cells": 128, "mean_from_the_stack_with_no_layer": 0.031}, "r2SCAN": {"vacuum_step_hafnia_less_silica_eV": -0.706, "slab_gap_eV": 3.196, "highest_filled_state_shares": {"O": 0.93, "Si": 0.0, "Hf": 0.06, "Tb": 0.0, "Ti": 0.0}, "lowest_empty_state_shares": {"O": 0.17, "Si": 0.0, "Hf": 0.01, "Tb": 0.0, "Ti": 0.81}, "threshold_shift_V": -0.56, "largest_force_left_eV_per_angstrom": 0.413, "dopants": {"Tb": {"effective_coordination_number": 4.92, "oxygen_bond_angstrom": 2.257, "share_of_its_oxygens_on_Si": 0.74, "share_of_its_oxygens_on_Hf": 0.37}, "Ti": {"effective_coordination_number": 4.67, "oxygen_bond_angstrom": 1.912, "share_of_its_oxygens_on_Si": 0.33, "share_of_its_oxygens_on_Hf": 0.6}}, "Si_O_Si_bridges": 39, "oxygens_on_one_Si": 19, "O_O_bonds": 0}, "structure_from_the_learned_potentials": {"cell_angstrom": [10.5, 10.5, 29.0], "elements": "O O Si O O O O O O Si Si O Si Si Si O O O Si O O O Si O O O Si Si O O Si O O O Si O Si O O Si O O O O O Si O Si O Si Si O O Si Si Si O O O O O Si O O O O Si Si O O O O Hf O O Hf Hf O O Hf O O O Hf O O O O O O O O O Hf O O O Hf Hf O O Hf O Hf O O Hf O Hf O Hf O O O Hf O Hf Hf O O O O O Hf Hf O Hf Hf Hf Hf O O O O O O Hf O O O O Hf O O Tb Tb O Ti O O O O O O O O O O Ti O O Tb Ti O Tb Ti", "tags": "0111101110000010111110111110000101101110001000100110001101101110110101012112212111112221121122221122211112222121211112222211211211111122112222221111111111111111111111", "positions_angstrom": [[4.499, 5.243, 8.048], [2.018, 2.921, 9.794], [5.775, 3.63, 13.012], [7.44, 8.305, 13.037], [0.876, 8.02, 12.006], [5.368, 9.921, 7.878], [5.267, 2.548, 14.082], [1.065, 10.416, 10.847], [5.812, 2.996, 16.495], [0.792, 3.009, 8.698], [7.914, 2.068, 6.424], [8.447, 5.785, 8.557], [2.76, 0.124, 5.684], [0.438, 2.083, 5.913], [7.821, 5.589, 10.05], [2.792, 8.955, 5.27], [8.532, 4.486, 11.042], [9.986, 6.124, 13.074], [0.931, 6.439, 12.522], [6.267, 5.245, 9.922], [9.242, 1.836, 14.703], [0.823, 3.657, 5.529], [4.61, 8.662, 10.905], [5.803, 1.061, 9.883], [7.988, 6.913, 10.966], [8.078, 1.905, 10.653], [10.354, 1.501, 13.544], [3.788, 9.513, 8.071], [1.086, 4.467, 7.98], [6.609, 2.054, 5.419], [2.963, 7.455, 6.101], [4.581, 7.288, 9.899], [4.731, 3.863, 5.794], [5.832, 2.972, 11.549], [4.744, 5.723, 9.586], [4.02, 1.155, 5.265], [2.486, 4.026, 11.056], [1.42, 5.222, 11.477], [6.29, 8.946, 10.805], [8.201, 5.135, 7.1], [9.337, 1.757, 5.671], [6.716, 5.608, 6.531], [10.084, 2.509, 12.254], [8.079, 3.522, 7.128], [2.84, 0.066, 7.303], [6.01, 0.874, 8.293], [5.093, 5.095, 13.023], [5.057, 2.26, 5.951], [9.622, 5.495, 6.33], [9.204, 2.985, 10.969], [6.615, 1.578, 11.211], [3.342, 8.028, 7.578], [1.396, 0.926, 5.223], [5.08, 5.308, 6.519], [4.028, 9.718, 16.396], [7.074, 9.913, 16.58], [7.493, 1.018, 7.614], [1.104, 1.984, 14.511], [2.866, 2.89, 12.115], [1.676, 6.366, 6.118], [3.738, 4.834, 10.461], [7.709, 8.468, 11.448], [9.982, 3.023, 9.572], [4.261, 6.503, 5.72], [3.65, 9.57, 9.703], [2.098, 6.311, 13.753], [0.707, 5.04, 6.467], [0.125, 9.491, 11.753], [0.707, 1.94, 7.496], [10.424, 10.435, 13.118], [5.08, 1.998, 7.564], [6.775, 0.689, 12.51], [8.938, 4.666, 22.238], [7.277, 0.157, 17.997], [3.983, 7.457, 18.31], [3.686, 2.08, 23.343], [7.186, 2.081, 23.345], [6.922, 0.435, 15.334], [5.435, 6.029, 23.718], [2.007, 8.415, 17.905], [2.004, 10.02, 20.055], [3.596, 4.736, 18.244], [5.469, 7.351, 14.699], [8.648, 8.77, 18.611], [0.182, 8.803, 21.962], [8.939, 3.224, 23.767], [3.686, 8.802, 21.959], [5.58, 9.125, 16.612], [7.286, 2.898, 18.888], [3.69, 6.081, 21.759], [8.875, 4.886, 20.184], [8.948, 10.492, 19.955], [7.18, 8.801, 21.96], [8.93, 9.915, 22.245], [7.184, 6.082, 21.759], [8.931, 0.781, 23.717], [1.873, 4.794, 20.119], [10.461, 6.005, 19.61], [5.434, 9.919, 22.248], [7.19, 3.552, 21.951], [1.935, 3.222, 23.761], [0.412, 0.601, 19.445], [4.096, 0.278, 15.213], [5.464, 3.62, 18.403], [9.211, 7.58, 20.12], [0.186, 6.083, 21.758], [5.438, 4.669, 22.236], [5.435, 0.784, 23.724], [0.183, 7.326, 23.348], [8.079, 6.035, 15.528], [3.684, 7.327, 23.348], [3.328, 10.146, 17.808], [8.93, 8.47, 23.772], [5.459, 5.152, 20.084], [7.267, 2.492, 15.216], [6.868, 7.97, 19.014], [7.322, 6.161, 19.564], [0.184, 2.079, 23.342], [1.934, 6.027, 23.714], [3.688, 3.551, 21.95], [1.934, 0.78, 23.715], [0.182, 0.832, 21.758], [5.378, 10.284, 20.093], [6.942, 1.168, 19.727], [7.181, 7.326, 23.349], [0.26, 4.623, 18.06], [1.916, 3.49, 18.401], [1.934, 9.914, 22.243], [5.072, 6.853, 16.707], [3.491, 6.084, 19.692], [9.103, 9.25, 11.141], [0.466, 1.911, 17.574], [8.226, 8.824, 16.577], [3.194, 8.393, 16.059], [3.692, 0.832, 21.76], [1.934, 8.47, 23.77], [3.695, 0.868, 19.578], [1.716, 7.22, 19.46], [7.182, 0.832, 21.761], [0.186, 3.552, 21.948], [5.431, 8.473, 23.777], [1.938, 4.666, 22.236], [8.934, 6.029, 23.716], [5.437, 3.226, 23.763], [7.957, 6.118, 13.436], [5.706, 9.725, 13.6], [8.684, 3.437, 16.447], [9.175, 5.26, 16.619], [1.279, 6.857, 16.718], [0.068, 4.762, 15.368], [4.325, 7.688, 12.325], [8.98, 6.476, 18.049], [3.76, 5.693, 15.608], [0.251, 9.47, 18.162], [2.01, 3.7, 16.251], [6.242, 5.574, 17.714], [3.695, 2.234, 17.872], [7.296, 3.869, 13.646], [4.177, 6.532, 13.711], [1.871, 2.019, 19.777], [4.253, 10.031, 11.952], [2.899, 0.928, 10.979], [1.78, 5.595, 15.606], [5.147, 2.27, 19.926], [3.738, 2.418, 15.623], [0.098, 2.818, 15.97]]}, "structure_after_r2SCAN": {"cell_angstrom": [10.5, 10.5, 29.0], "elements": "O O Si O O O O O O Si Si O Si Si Si O O O Si O O O Si O O O Si Si O O Si O O O Si O Si O O Si O O O O O Si O Si O Si Si O O Si Si Si O O O O O Si O O O O Si Si O O O O Hf O O Hf Hf O O Hf O O O Hf O O O O O O O O O Hf O O O Hf Hf O O Hf O Hf O O Hf O Hf O Hf O O O Hf O Hf Hf O O O O O Hf Hf O Hf Hf Hf Hf O O O O O O Hf O O O O Hf O O Tb Tb O Ti O O O O O O O O O O Ti O O Tb Ti O Tb Ti", "tags": "0111101110000010111110111110000101101110001000100110001101101110110101012112212111112221121122221122211112222121211112222211211211111122112222221111111111111111111111", "positions_angstrom": [[4.499, 5.243, 8.048], [2.013, 2.899, 9.773], [5.697, 3.615, 12.932], [7.385, 8.23, 13.022], [0.772, 7.917, 11.897], [5.368, 9.921, 7.878], [5.088, 2.586, 13.994], [0.981, 10.333, 10.784], [5.591, 2.662, 16.407], [0.792, 3.009, 8.698], [7.914, 2.068, 6.424], [8.447, 5.785, 8.557], [2.76, 0.124, 5.684], [0.438, 2.083, 5.913], [7.786, 5.547, 10.03], [2.792, 8.955, 5.27], [8.503, 4.439, 11.002], [9.874, 6.063, 13.044], [0.808, 6.353, 12.445], [6.234, 5.194, 9.897], [9.067, 1.654, 14.586], [0.823, 3.657, 5.529], [4.521, 8.617, 10.918], [5.767, 1.007, 9.873], [7.903, 6.866, 10.945], [8.006, 1.875, 10.634], [10.224, 1.35, 13.472], [3.788, 9.513, 8.071], [1.086, 4.467, 7.98], [6.609, 2.054, 5.419], [2.963, 7.455, 6.101], [4.531, 7.241, 9.935], [4.731, 3.863, 5.794], [5.718, 2.957, 11.465], [4.71, 5.684, 9.599], [4.02, 1.155, 5.265], [2.413, 4.008, 11.04], [1.278, 5.161, 11.363], [6.203, 8.928, 10.858], [8.201, 5.135, 7.1], [9.337, 1.757, 5.671], [6.716, 5.608, 6.531], [10.023, 2.403, 12.206], [8.079, 3.522, 7.128], [2.84, 0.066, 7.303], [6.01, 0.874, 8.293], [5.158, 5.139, 12.952], [5.057, 2.26, 5.951], [9.622, 5.495, 6.33], [9.156, 2.931, 10.937], [6.538, 1.568, 11.2], [3.342, 8.028, 7.578], [1.396, 0.926, 5.223], [5.08, 5.308, 6.519], [3.707, 9.543, 16.202], [6.803, 9.712, 16.424], [7.493, 1.018, 7.614], [0.956, 1.812, 14.453], [2.761, 2.896, 12.134], [1.676, 6.366, 6.118], [3.678, 4.812, 10.463], [7.636, 8.41, 11.435], [9.972, 2.971, 9.558], [4.261, 6.503, 5.72], [3.61, 9.531, 9.689], [1.985, 6.176, 13.639], [0.707, 5.04, 6.467], [0.04, 9.391, 11.67], [0.707, 1.94, 7.496], [10.324, 10.292, 13.05], [5.08, 1.998, 7.564], [6.637, 0.715, 12.531], [8.608, 4.372, 22.078], [7.122, -0.196, 17.876], [3.775, 7.117, 18.054], [3.356, 1.785, 23.184], [6.856, 1.786, 23.186], [6.726, 0.283, 15.232], [5.105, 5.734, 23.559], [1.768, 8.162, 17.695], [1.681, 9.729, 19.888], [3.35, 4.408, 18.154], [5.391, 7.22, 14.759], [8.452, 8.455, 18.324], [-0.148, 8.508, 21.802], [8.609, 2.93, 23.608], [3.356, 8.507, 21.799], [5.272, 9.037, 16.507], [7.025, 2.517, 18.788], [3.36, 5.786, 21.6], [8.57, 4.617, 19.967], [8.672, 10.13, 19.83], [6.85, 8.506, 21.801], [8.6, 9.62, 22.085], [6.854, 5.788, 21.6], [8.601, 0.486, 23.558], [1.568, 4.536, 19.963], [10.214, 5.736, 19.432], [5.104, 9.624, 22.088], [6.86, 3.257, 21.792], [1.605, 2.927, 23.602], [0.106, 0.328, 19.29], [3.872, 0.128, 15.048], [5.226, 3.278, 18.281], [8.663, 7.261, 19.95], [-0.144, 5.788, 21.599], [5.108, 4.374, 22.077], [5.105, 0.489, 23.564], [-0.147, 7.031, 23.188], [7.738, 5.781, 15.531], [3.354, 7.032, 23.188], [3.032, 9.894, 17.66], [8.6, 8.176, 23.613], [5.158, 4.896, 19.965], [7.076, 2.322, 15.091], [6.538, 7.503, 18.404], [7.042, 5.855, 19.492], [-0.146, 1.784, 23.182], [1.604, 5.732, 23.555], [3.358, 3.256, 21.79], [1.604, 0.485, 23.555], [-0.148, 0.537, 21.599], [5.058, 9.936, 19.918], [6.659, 0.795, 19.58], [6.851, 7.031, 23.189], [-0.04, 4.306, 17.956], [1.66, 3.2, 18.285], [1.604, 9.619, 22.083], [5.341, 6.743, 16.824], [3.209, 5.813, 19.509], [9.01, 9.191, 11.069], [0.216, 1.635, 17.452], [7.858, 8.534, 16.305], [2.772, 8.316, 15.804], [3.362, 0.537, 21.601], [1.604, 8.175, 23.611], [3.391, 0.584, 19.423], [1.456, 6.957, 19.272], [6.852, 0.537, 21.602], [-0.144, 3.257, 21.788], [5.101, 8.178, 23.617], [1.608, 4.371, 22.077], [8.604, 5.734, 23.557], [5.107, 2.932, 23.603], [7.809, 6.025, 13.413], [5.597, 9.59, 13.52], [8.482, 3.21, 16.345], [9.03, 5.05, 16.471], [1.146, 6.542, 16.599], [-0.16, 4.556, 15.247], [4.267, 7.688, 12.382], [9.067, 6.434, 17.786], [3.627, 5.518, 15.48], [-0.056, 9.165, 17.98], [1.774, 3.518, 16.165], [6.15, 5.12, 17.671], [3.4, 1.943, 17.733], [7.231, 3.722, 13.541], [4.101, 6.448, 13.77], [1.577, 1.732, 19.668], [4.136, 10.0, 11.926], [2.796, 0.895, 10.985], [1.733, 5.38, 15.459], [4.866, 1.936, 19.801], [3.492, 2.247, 15.452], [-0.136, 2.625, 15.886]]}, "notes_on_the_results": {"known_limit": "Where our DFT code holds a lanthanide's 4f shell in the core, it uses pslibrary's PAW files with an added f projector. That projector was set by agreement with VASP, so a repeat in VASP isn't wholly independent. "}, "run_times": ["melt and quench of 2 cells with the learned potential PET-MAD, 64 runs (166 atoms): 2,041 to 7,983 s each on 4 vCPUs (AMD EPYC, Intel Xeon).", "r²SCAN relaxation in our DFT code, 128 runs (166 atoms): 125 to 1,268 s each on 16 vCPUs (AMD EPYC, Intel Xeon).", "HSE06 single point in our DFT code, 4 runs (166 atoms): 578 to 921 s each on 16 vCPUs (AMD EPYC, Intel Xeon)."]}